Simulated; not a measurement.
{"formula": "Ba2FeScO6", "space_group": "Fm-3m", "property": "band gap", "method": {"name": "HSE06, without phonons or spin–orbit coupling", "program": "dft", "known_error": "In our tests on 44 magnetic insulators of 3d metals, HSE06 missed the measured gap, mostly an edge of absorption, by 0.7 eV on average, and was usually too wide."}, "notes": ["Whether the gap is direct is judged in the zone of the magnetic cell, which is twice as large as the crystal's primitive cell and folds its bands.", "The remaining notes are on the crystal's structure and ground state.", "r²SCAN+U can choose the wrong magnetic order, or give one to a crystal that really has none."], "caution": "The crystal's structure or ground state is in some doubt; see the notes after the results.", "values": {"band_gap_eV": 2.16, "gap_type": "indirect", "least_direct_gap_eV": 2.2, "sizes_of_the_largest_moments_within_atomic_spheres_μB": {"Fe": 2.74}}, "structure": {"cell": {"a": 8.01}, "sites": [["Ba", "8c", 0.25, 0.25, 0.25], ["Fe", "4a", 0, 0, 0], ["Sc", "4b", 0.5, 0.5, 0.5], ["O", "24e", 0.2361, 0, 0]], "relaxed_in": "r²SCAN+U (U = 2.5 eV on Fe)", "starting_structure": "a calculated one from the Alexandria database"}, "ground_state": {"method": "r²SCAN+U", "program": "dft", "energy_above_hull_meV_per_atom": 10, "band_gap_eV": 1.1, "magnetic_order": "antiferromagnetic"}, "notes_on_the_results": {"notes": ["The remaining notes are on the crystal's structure and ground state.", "In rougher runs, whose k-points may differ, another magnetic order has nearly the lowest one's energy, and a gap in r²SCAN+U that is about 0.5 eV narrower."]}, "run_times": {"this_property": ["HSE06 single point (20 atoms, 32 k-points, spin-polarised): 44 s on 16 vCPUs (AMD EPYC)."]}}